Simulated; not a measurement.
{"step": "OCHC(O)O* → CHC(O)O* + O*", "face": "Cu(111)", "about": "Part of a network of reactions for the thermal atomic layer deposition of Cu on itself. The slab was cut from the crystal at rev-vdW-DF2's lattice (a = 3.608 Å), and is 6.2 Å thick, with its lowest 50% of atoms held. In rev-vdW-DF2's tests of this slab with Cl, CO and an adatom, a finer k-mesh than the energies' moved an energy of adsorption by up to 0.02 eV (1.4%), a wider cell (where the site was the same) by 0.03 eV (2.2%), and more held layers by 0.04 eV (3.0%), where the percentages are of those energies' mean size.", "method": "Plane-wave PAW DFT in our DFT code. rev-vdW-DF2 made the structures and vibrations, from starts that learned potentials proposed, and r²SCAN+rVV10, optB88-vdW and RPBE are single points on those structures. optB88-vdW is close kin to rev-vdW-DF2, so their agreement shows little, and RPBE has no dispersion, so it binds large fragments too weakly. A star marks what is adsorbed. Each fragment is alone in its cell on a clean face, where a film that grows is crowded and rough. Energies are electronic, with no zero-point energy unless they say so. The slab is Cu64, with its lowest 32 atoms held, in a cell of 0.90 nm² by 22.5 Å, with a dipole correction. Its k-mesh is 2×2 shifted for structures and 4×4 shifted for energies, which are extrapolated from a Gaussian smearing of 0.2 eV. Each energy had a search for lower electronic states. rev-vdW-DF2's also tested for a magnet, and the other methods have spin only where it found one. Wavenumbers are with the slab held still, so by the reduced mass the stretch of a bond to one of its atoms is too low, by up to about half where that atom is much the lighter. Reactants and products are each at their lowest found, and apart, from runs that aren't among those timed here. Atoms count as bonded within 1.22 times the sum of their covalent radii plus 0.1 Å, and hollows of different stacking aren't told apart.", "search": "The learned potential PET-MAD began 18 scans and 40 guesses with the bonds half made, and refined the lowest, which it also tried at 24 other places. Another learned potential climbed from 32 copies of the lowest tops. DFT tried 3 of the lowest paths, and a lower one may exist. Moves between sites and conformers are taken to be faster than the step. One calculator jumped between all these structures, which is the likely cause of any warning on its trajectory's energy.", "known_errors": ["Against 15 barriers of small molecules on Ru, Rh, Ir and NiAl, derived from measurements (three are those of functionals that match molecular beams, one of them RPBE), the mean absolute error was 0.41 eV (46% of the mean size) in rev-vdW-DF2, 0.50 (55%) in r²SCAN+rVV10, 0.35 (39%) in optB88-vdW and 0.16 (18%) in RPBE. On average rev-vdW-DF2 put the 7 from the gas 0.56 eV (77%) too low, the 5 splittings on the surface 0.29 eV (31%) too low and the 3 recombinations 0.28 eV (22%) too high. In rev-vdW-DF2, 29 differences between them of over 0.2 eV (0.87 on average) were 58% off, and 86% had the right sign. So rev-vdW-DF2 missed our pass mark (0.2 eV and 25%, with differences under 50% off and 85% right in sign). RPBE met it. Trends between faces are barely tested. No measured case had a halogen, a precursor or a large ligand, or was on Mo or a silicide.", "A random 162 steps were searched again on PET-MAD alone, about three times as hard and from another seed. In rev-vdW-DF2 its top was over 0.1 eV lower (about 14% of a typical barrier) in 24, and that much higher in 11. Only 10 of the lower ones were converged saddles that lead to the products, and those were at most 0.5 eV lower.", "As a test of the program alone, VASP made r²SCAN+rVV10 single points on the same structures for 1099 steps of smaller fragments without spin. Its barriers differed from our DFT code's by a mean 0.004 eV (0.6% of their mean size), and by at most 0.03."], "outcome": "The top is a saddle that was converged on DFT's forces, with a negative curvature along its mode. DFT relaxations from its two sides gave the structures before and after it. Those could stop at 0.05 eV/Å, so either may be a shelf and no true minimum.", "top_above_the_reactants_eV": {"rev-vdW-DF2": 1.8, "r²SCAN+rVV10": 1.63, "optB88-vdW": 1.84, "RPBE": 2.32, "range": "0.69 eV, 36% of their mean size (0.21 eV without RPBE)"}, "reaction_energy_eV": {"rev-vdW-DF2": 0.97, "r²SCAN+rVV10": 0.57, "optB88-vdW": 1.04, "RPBE": 1.55, "range": "0.98 eV, 95% of their mean size (0.47 eV without RPBE)", "signs": "agree"}, "rates": {"about": "By transition-state theory, at kT/h over the highest in free energy of the top and the two sides, with no tunnelling, diffusion or count of equivalent paths. Where two fragments meet, a constant is per site, and is to be multiplied by both coverages. The adsorbate's atoms vibrate harmonically on a rigid slab, with imaginary modes and those under 50 cm⁻¹ raised to that, which understates the entropy of what is loosely bound.", "°C": [200, 300, 400], "forward": {"rev-vdW-DF2_zero_point_change_to_the_top_eV": -0.08, "rev-vdW-DF2_prefactor_over_the_top_at_300_°C_per_s": "3.6e+11", "log10_rate_constant_per_s": {"rev-vdW-DF2": [-6.9, -3.6, -1.3], "r²SCAN+rVV10": [-5.0, -2.1, 0.0], "optB88-vdW": [-7.2, -3.9, -1.6], "RPBE": [-12.4, -8.2, -5.2], "range": [7.4, 6.1, 5.2], "range_without_RPBE": [2.2, 1.8, 1.6]}}, "backward": {"rev-vdW-DF2_zero_point_change_to_the_top_eV": 0.0, "rev-vdW-DF2_prefactor_over_the_top_at_300_°C_per_s": "6.8e+12", "log10_rate_constant_per_s": {"rev-vdW-DF2": [3.9, 5.5, 6.6], "r²SCAN+rVV10": [1.5, 3.5, 4.9], "optB88-vdW": [4.3, 5.8, 6.9], "RPBE": [4.6, 6.0, 7.1], "range": [3.1, 2.5, 2.2], "range_without_RPBE": [2.8, 2.3, 2.0]}}}, "in_rev-vdW-DF2": {"apart": {"OCHC(O)O*": "O to 1 Cu (×2)", "CHC(O)O*": "C to 3 Cu; O to 2 Cu", "O*": "O to 3 Cu"}, "along_the_path": {"before": {"eV_against_the_top_on_the_structures_mesh": -1.68, "parting_O1–C2_Å": 1.23, "bonded": "O to 1 Cu; O to 3 Cu"}, "top": {"eV_against_the_top_on_the_structures_mesh": 0.0, "parting_O1–C2_Å": 2.03, "bonded": "O to 3 Cu; C to 2 Cu; O to 2 Cu"}, "after": {"eV_against_the_top_on_the_structures_mesh": -0.64, "parting_O1–C2_Å": 3.63, "bonded": "O to 3 Cu; C to 3 Cu; O to 2 Cu"}}, "at_the_top": {"bonds_to_the_slab_Å": {"O1–Cu(s)": [1.94, 1.96, 1.99], "C2–Cu(s)": [1.95, 2.24], "O5–Cu(s)": [2.05, 2.06]}, "own_bonds_Å": {"C2–H3": 1.09, "C2–C4": 1.49, "C4–O5": 1.35, "C4–O6": 1.22}, "bader_charge_e": -1.57, "bader_charges_e": {"O1": -0.86, "C2": -0.2, "H3": 0.1, "C4": 1.55, "O5": -1.1, "O6": -1.06}, "work_function_eV": {"clean": 5.02, "with_it": 5.97}, "d_band_centre_of_the_bonded_atoms_when_clean_eV": -2.44, "largest_move_of_a_slab_atom_Å": 0.22, "wavenumbers_cm-1": "354i 56 87 188 221 239 302 327 410 580 618 695 831 867 1070 1104 1646 3068", "structure_Å": "O1 0.00 0.00 1.23; C2 -1.46 1.34 1.66; H3 -0.76 1.86 2.32; C4 -2.46 0.49 2.38; O5 -3.09 -0.43 1.63; O6 -2.72 0.70 3.55; Cu(s) 0.10 -1.64 0.11; Cu(s) -1.17 0.69 -0.15; Cu(s) 1.45 0.66 0.09; Cu(s) -2.38 2.77 0.21; Cu(s) -2.47 -1.63 0.08; Cu(s) -3.81 0.60 0.00"}}, "run_times": ["a search for a fragment's poses with the learned potential PET-MAD (70 atoms): 833 s on 16 vCPUs (Intel Xeon).", "a search for a step's saddles with the learned potential PET-MAD (70 atoms): 809 s on 16 vCPUs (Intel Xeon).", "rev-vdW-DF2 search for a saddle and its ends in our DFT code, with the learned potential PET-MAD choosing the steps (70 atoms): 1,268 s on 16 vCPUs (AMD EPYC).", "rev-vdW-DF2 relaxation of a slab in our DFT code (64 atoms): 33 s on 16 vCPUs (AMD EPYC).", "rev-vdW-DF2 single point on a slab in our DFT code, with a search for lower electronic states, 3 runs (64 to 70 atoms): 61 to 615 s each on 16 vCPUs (AMD EPYC, Intel Xeon).", "r²SCAN+rVV10 single point on a slab in our DFT code, with a search for lower electronic states, 2 runs (64 to 70 atoms): 156 to 529 s each on 16 vCPUs (AMD EPYC, Intel Xeon).", "optB88-vdW single point on a slab in our DFT code, with a search for lower electronic states, 2 runs (64 to 70 atoms): 51 to 63 s each on 16 vCPUs (AMD EPYC).", "RPBE single point on a slab in our DFT code, with a search for lower electronic states, 2 runs (64 to 70 atoms): 42 s each on 16 vCPUs (AMD EPYC).", "searches for saddles and their ends with a learned potential, and not DFT (70 atoms): 35 s on one shared H100.", "rev-vdW-DF2 force constants of an adsorbate by finite differences in our DFT code (70 atoms): 462 s on 16 vCPUs (AMD EPYC)."]}